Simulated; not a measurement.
{"formula": "Pb5O4(SO4)", "space_group": "P2_1/c", "property": "point defect", "of": {"defect": "F on O's site", "site": ["O", "4e", 0.1422, 0.668, 0.2107]}, "method": {"name": "DD-RSH-CAM supercell at one k-point, with the atoms held where r²SCAN left them after a search in PBEsol, and corrected for its size", "program": "VASP 6.6.1, with our DFT code for the band gap and the permittivities, and pydefect 0.10.1 for the correction", "known_error": "Seventeen donors' levels were 0.19 eV from measured ones on average, but the six deeper than 0.1 eV were 0.4 off and the worst 1.7."}, "notes": ["VASP then ran DD-RSH-CAM on four of the defect's structures and on the perfect cell, with the atoms held. Those are the states that were stable in r²SCAN or might become so, and the hybrid hasn't tested any other charge. The valence-band top is the perfect cell's highest level, moved by r²SCAN's step from its k-point to the true top, and the gap of 4.3 eV is DD-RSH-CAM's by our DFT code. These values leave out spin–orbit coupling, which narrows the ground state's gap by 0.13 eV. DD-RSH-CAM's share of exact exchange falls from 100% at short range to 22% at long range, which is the inverse of the crystal's electronic permittivity, and is half way between at 0.4 Å.", "In our tests on nine oxides of Zn, Cd or main-group metals, DD-RSH-CAM's gap was always wider than the measured one, by 0.7 eV on average. So this gap may be too wide, and levels may lie nearer one edge or both than is given.", "The remaining notes are on the crystal's structure and ground state.", "The gap in r²SCAN is typically 20 to 30% too narrow, by our tests.", "With spin–orbit coupling a gap in r²SCAN is usually too narrow, so it needn't be nearer the real one than the gap without."], "caution": "Some of these results are doubtful; see the notes after them.", "structure": {"cell": {"a": 7.324, "b": 11.988, "c": 11.62, "beta": 91.23}, "sites": [["Pb", "4e", 0.1039, 0.2382, 0.3824], ["Pb", "4e", 0.1226, 0.5901, 0.8925], ["Pb", "4e", 0.1363, 0.5856, 0.3804], ["Pb", "4e", 0.3764, 0.7484, 0.6184], ["Pb", "4e", 0.3772, 0.0618, 0.6156], ["S", "4e", 0.3579, 0.0988, 0.1527], ["O", "4e", 0.1331, 0.7325, 0.4929], ["O", "4e", 0.1319, 0.0841, 0.4902], ["O", "4e", 0.1422, 0.668, 0.2107], ["O", "4e", 0.2025, 0.1757, 0.1259], ["O", "4e", 0.3244, -0.0104, 0.0993], ["O", "4e", 0.3741, 0.0863, 0.2808], ["O", "4e", 0.3904, 0.5946, 0.005], ["O", "4e", 0.4709, 0.6514, 0.3887]], "relaxed_in": "r²SCAN", "starting_structure": "a measured one from the Crystallography Open Database"}, "values": {"host_band_gap_eV": 4.26, "stable_charges": [1, -1], "transition_levels": [{"charges": "+1/-1", "above_valence_band_eV": 3.65, "below_conduction_band_eV": 0.61}]}, "ground_state": {"method": "r²SCAN", "program": "our DFT code", "energy_above_hull_meV_per_atom": 0, "magnetic_order": "none"}, "notes_on_the_results": {"notes": ["Charges from +1 to −1 were calculated, in a supercell of 112 atoms whose images lie 13.6 Å apart. There, at one mean-value k-point, away from Γ, VASP relaxed 14 defect structures with PBEsol, and then, with r²SCAN, the best at each charge that the defect held. A relaxation stops, often at its first step in the second functional, once it is predicted to gain under 4 meV more in the first or 8 meV in the second, and that gain is counted. One that runs out of steps may have up to 50 meV left. The size correction (after Kumagai and Oba) uses a static permittivity of 14 to 22 by axis. Of three sites it is on the one that is lowest at a charge of +1, by 1.56 and 1.68 eV in PBEsol. Its other charges were started only there, and on another site its levels may differ. Of the eight sites that O has, only three were calculated.", "As the Fermi level rises through the gap, the defect's charge goes from +1 to −1. (+1/−1) lies 3.65 eV above the valence-band top and 0.61 eV below the conduction-band bottom. It takes more than one electron at once (negative U), and there the charge 0 lies 0.29 eV higher.", "Counting from the valence-band top, the study from r²SCAN's energies, in HSE06's gap of 3.4 eV, has (+1/0) at 3.03 eV; (0/−1) at 3.10 eV. That puts (+1/0) 0.42 eV and (0/−1) 0.35 eV below HSE06's conduction-band bottom. That study's energy at a charge of 0 isn't plain r²SCAN's, whose self-interaction tends to spread a carrier. The trapped electron's energy is taken from its orbital, as calculated in the same structure without that carrier. Not all of that study's levels are settled.", "At a charge of +1, it has 3 Pb at 2.40 to 2.52 Å and 1 O at 2.79 Å, where O had 3 Pb at 2.21 to 2.28 Å and 1 O at 2.80 Å. At a charge of −1, it has 3 Pb at 2.35 to 2.51 Å, where O had 3 Pb at 2.21 to 2.28 Å (of which 2 Pb are now 4.00 to 4.04 Å away), and lies 2.7 Å off the site.", "With self-interaction taken out, the study in r²SCAN traps an electron 0.42 eV from the conduction-band bottom, at a charge of 0. Methods can differ by half an eV or more on such a carrier, even on one structure.", "At a charge of −1 it has moved so far that it is really an interstitial beside a vacancy. Only the nearest neighbours are listed, so longer bonds may be left out.", "The remaining notes are on the crystal's structure and ground state.", "The ground state's band edges weren't searched for again with spin–orbit coupling, so its gap with that may be too wide."]}, "run_times": {"this_property": ["Our DFT code, r²SCAN DFPT permittivity and Born charges with their ground state (56 atoms, 16 k-points, further k-points of its own for the field's response): 1.9 min on 16 vCPUs (Intel Xeon).", "Our DFT code, RPA@r²SCAN dielectric matrix at one q-point with its ground state (56 atoms, 2 k-points, 4,255 empty bands, 100 eV screening cutoff): 13 min on 16 vCPUs (Intel Xeon).", "Our DFT code, DD-RSH-CAM single point (56 atoms, 6 k-points): 3.2 min on 32 vCPUs (AMD EPYC).", "Our DFT code, DD-RSH-CAM's screened stand-in single point with band energies (56 atoms, 6 k-points, bands at 1 k-point): 6.0 min on 32 vCPUs (Intel Xeon).", "Our DFT code, r²SCAN single point, 2 runs (56 atoms): 18 s (8 k-points) and 55 s (40 k-points) on 16 vCPUs (Intel Xeon).", "Our DFT code, HSE06 single point with band energies (56 atoms, 6 k-points, bands at 1 k-point): 5.1 min on 32 vCPUs (Intel Xeon).", "Our DFT code, r²SCAN single point with band energies (56 atoms, 24 k-points, bands at 4 k-points): 36 s on 16 vCPUs (Intel Xeon).", "Our DFT code, r²SCAN DFPT Γ-point phonons, permittivity and Born charges with their ground state (56 atoms, 16 k-points, further k-points of its own for the field's response): 11 min on 16 vCPUs (Intel Xeon).", "pydefect, finite-size charge corrections, 19 runs: 2 to 5 s each on 4 vCPUs, summing to 51 s.", "Its runs, timed or not, include those on the perfect crystal, and the semilocal search for the defect's structures."]}}